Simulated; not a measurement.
{"formula": "Y6Fe2Zn", "space_group": "Immm", "property": "relaxed structure and formation energy", "method": {"name": "r²SCAN", "program": "dft", "known_error": "On magnetic metals in our tests, it missed measured formation enthalpies by 0.08 eV per atom and volumes by 2% on average. Its competing phases and elements may have used any of our builds. Put on one zero, their energies agreed within 0.13 meV per atom in nine of ten, but about one magnetic run in fifty ended in another state."}, "notes": ["A learned potential took the relaxation's first steps, and DFT finished it. No distortion of lower symmetry was looked for, except any that an order of spins or orbitals brings, so the crystal may be unstable against one.", "The hull is built from a list of measured and predicted phases of these elements, in the same method. Most of those were relaxed by a learned potential and then loosely by DFT, which in a few left the potential's cell as it was.", "In our tests the cohesive energies of 22 transition metals missed by 0.4 eV per atom on average, and a compound carries its elements' errors in proportion.", "The states at the Fermi level are averaged over about 0.1 eV.", "A label such as Y1 counts that element's sites, in the structure's order.", "The formation energy is relative to hcp Y (ferromagnetic in r²SCAN, unlike the real metal; the moments lower that metal by about 40 meV per Y atom), ferromagnetic bcc Fe and hcp Zn.", "Our list of phases has no other structure of this formula, so none was compared.", "r²SCAN puts the magnetic metals Cr, Fe and Co too low in energy beside many of their compounds, so one that has been made can seem unstable, most of all where that element is among its competing phases. In our tests, the formation energies of CoSb, Co₂P, Zr₂Co, HfCo₂, FeGe, FeSi and Cr₃Si lay about 0.1 to 0.2 eV per atom above measured ones, but those of Pt's alloys with Cr or Fe (CrPt₃, FePt, FePt₃ and Fe₃Pt) lay about as far below.", "r²SCAN can give a metal moments that are too large, or that the real one lacks, and can choose the wrong order."], "caution": "Some of these results are doubtful; see the notes after them.", "values": {"formation_energy_eV_per_atom": -0.026, "energy_above_hull_meV_per_atom": 69, "cohesive_energy_eV_per_atom": 3.97, "band_gap_eV": 0.0, "states_at_fermi_level_per_eV_per_atom": 0.84, "unenhanced_sommerfeld_coefficient_mJ_per_K2_per_mol_of_atoms": 1.97, "density_g_per_cm3": 5.14, "volume_Å3_per_atom": 25.51, "magnetic_order": "antiferromagnetic", "kind_of_order_is_decided_in_this_method": false, "net_moment_μB_per_formula_unit": 0.0, "dimensions_of_bonding": 3, "is_polar": false, "nearest_neighbours_Å": {"Fe–Fe": 2.19, "Y–Fe": 2.85, "Y–Zn": 3.04}, "neighbours": {"Y1": "2 Fe at 2.95 and 3.27 Å, 2 Zn at 3.04 and 3.24 Å and 9 Y at 3.51 to 3.76 Å", "Y2": "3 Fe (1 at 2.85 and 2 at 2.91 Å), 1 Zn at 3.39 Å and 9 Y at 3.51 to 3.66 Å", "Y3": "3 Fe (2 at 2.97 and 1 at 3.24 Å), 2 Zn at 3.15 and 3.73 Å and 9 Y at 3.46 to 3.64 Å", "Fe1 and Fe2": "1 Fe at 2.19 to 2.32 Å and 8 Y at 2.85 to 3.27 Å", "Zn1": "12 Y (4 at 3.24, 4 at 3.39 and 4 at 3.73 Å) [icosahedron]", "Zn2": "8 Y (4 at 3.04 and 4 at 3.15 Å)"}, "shortest_distances_of_other_pairs_Å": {"Fe–Zn": 3.61}, "lowest_mixture_of_other_formulas": [{"formula": "Y", "share_of_atoms": 0.387}, {"formula": "Y2Zn", "space_group": "Pnma", "share_of_atoms": 0.333, "formation_energy_eV_per_atom": -0.273, "structure_is_from": "OQMD"}, {"formula": "Y6Fe23", "space_group": "Fm-3m", "share_of_atoms": 0.28, "formation_energy_eV_per_atom": -0.017, "structure_is_from": "the Materials Project"}], "energy_above_that_mixture_meV_per_atom": 69}, "structure": {"cell": {"a": 9.58, "b": 9.543, "c": 10.047}, "sites": [["Y", "8l", 0, 0.303, 0.2379], ["Y", "8m", 0.202, 0, 0.1821], ["Y", "8n", 0.2751, 0.3187, 0], ["Fe", "4g", 0, 0.1217, 0], ["Fe", "4i", 0, 0, 0.3908], ["Zn", "2b", 0, 0.5, 0.5], ["Zn", "2d", 0.5, 0, 0.5]], "relaxed_in": "r²SCAN", "before_relaxation": {"source": "a calculated one from the Alexandria database", "space_group": "Immm", "cell": {"a": 9.486, "b": 9.495, "c": 9.982}, "sites": [["Y", "8l", 0, 0.2975, 0.2303], ["Y", "8m", 0.2026, 0, 0.1853], ["Y", "8n", 0.2834, 0.3156, 0], ["Fe", "4g", 0, 0.1175, 0], ["Fe", "4i", 0, 0, 0.3917], ["Zn", "2b", 0, 0.5, 0.5], ["Zn", "2d", 0.5, 0, 0.5]]}}, "notes_on_the_results": {"notes": ["The relaxed crystal is itself among the listed phases, one from Alexandria.", "The magnetic order is undecided, since the lowest states are too close to rank with confidence.", "Against the structure on which the magnetic orders were first compared, the lowest one's relaxation strains the crystal by up to 1.1%."]}, "run_times": {"relaxation_and_ground_state": ["The learned potential PET-OMat, first guess at the structure, which DFT may not use (18 atoms): 8 s on 4 vCPUs (Intel Xeon).", "r²SCAN single point, 2 runs (18 atoms): 22 s (3×3×3 k-mesh, spin-polarised) and 24 s (96 k-points, light settings) on 4 vCPUs (AMD EPYC).", "r²SCAN single point, 27 runs (spin-polarised): from 14 s to 2.1 min (both of those: 18 atoms, 96 k-points, light settings) on 16 vCPUs, summing to 21 min.", "r²SCAN relaxation, 2 runs (spin-polarised): 59 s (18 atoms, 96 k-points, 7 steps) and 72 s (36 atoms, 54 k-points, 5 steps) on 16 vCPUs (AMD EPYC).", "r²SCAN single point with band energies (36 atoms, 96 k-points, bands at 84 k-points, spin-polarised): 3.1 min on 16 vCPUs (AMD EPYC).", "Together these used 7.0 vCPU-hours."]}}